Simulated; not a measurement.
{"material": "amorphous SiO₂/largely crystalline HfO₂ with an oxide layer of 50% B and 50% Pa, at 3.6×10¹⁴ cations/cm²", "family": "thinner and thicker dipole layers between amorphous silica and largely crystalline hafnia", "design": {"dopant": "Pa", "codopant": "B", "share": 50, "cations": 4}, "added_cations_1e14_per_cm2": {"B": 1.81, "Pa": 1.81}, "method": "Learned potentials made this structure. NEP89 quenched the two films, and PET-MAD relaxed them, and then, with every mass set to 25 u, melted the middle of the stack at 5000 K, held it at 3200 K for 4.5 ps, cooled it to 1400 K in 9 ps and then to 100 K, and relaxed it. r²SCAN at 500 eV (PAW, Γ point, dipole correction) then relaxed it for up to 12 steps, towards 0.12 eV/Å. Atoms tagged 0 stayed where the potentials put them, and those tagged 2 moved as one body. The undoped stacks' and crystalline oxides' values were calculated beforehand in the DFT code, with the same PAW files. A threshold shift is the vacuum step of a blank, which is the same stack with a layer of HfO₂, less this stack's. The blank's layer has as many cations as this one. What HSE06 adds to the blank is taken from a blank with eight. No cell was tested for whether bonds still join the silica to the hafnia.", "check_against_measurements": "At this dose the method failed its check. With La, Al and Y, mean shifts from the blank were 0.165 V off, where predicting no shift gives 0.166, though the three came out in the measured order. From the stack with no layer, which wasn't the check's zero, they were 0.05 V off. The measured values were interpolated or scaled from other doses, and the other elements and quantities are unchecked at this one. No measured shift was compared for B. No measured shift was compared for Pa.", "limits": "There is no silicon channel, gate metal or fixed charge, and the layer was put at the interface by hand. The potentials have no explicit long-range electrostatics. PET-MAD's energies favour large dipoles more than r²SCAN's do, so it probably exaggerates differences between layers. The slab's free faces can set its gap. The melt's height is fixed by an assumed volume for each oxide, which the added thickness mostly repeats.", "note": "This is one small glass. Its step scatters from glass to glass by 0.6 to 1.2 V, depending on the layer, so only the mean of many is a prediction. A state's shares are as the DFT code divides it among the atoms, and another division would give other shares.", "zero_of_the_shifts": "The blank only adds HfO₂ to HfO₂, which should shift nothing, yet its vacuum step lies 0.21 ± 0.05 V from that of the stack with no layer, for an unknown cause. So the zero of these shifts is unsure by about that much, and those from the blank were mostly more negative than the measured ones.", "threshold_shift_of_all_cells_V": {"mean": -0.231, "standard_error": 0.065, "cells": 126, "mean_from_the_stack_with_no_layer": -0.014}, "r2SCAN": {"vacuum_step_hafnia_less_silica_eV": -1.134, "slab_gap_eV": 3.021, "highest_filled_state_shares": {"Si": 0.0, "O": 0.96, "Hf": 0.04, "B": 0.0, "Pa": 0.0}, "lowest_empty_state_shares": {"Si": 0.0, "O": 0.13, "Hf": 0.01, "B": 0.0, "Pa": 0.86}, "threshold_shift_V": -0.673, "largest_force_left_eV_per_angstrom": 0.119, "dopants": {"B": {"effective_coordination_number": 2.99, "oxygen_bond_angstrom": 1.368, "share_of_its_oxygens_on_Si": 0.67, "share_of_its_oxygens_on_Hf": 0.33}, "Pa": {"effective_coordination_number": 5.2, "oxygen_bond_angstrom": 2.168, "share_of_its_oxygens_on_Si": 0.22, "share_of_its_oxygens_on_Hf": 0.67}}, "Si_O_Si_bridges": 42, "oxygens_on_one_Si": 12, "O_O_bonds": 0}, "structure_from_the_learned_potentials": {"cell_angstrom": [10.5, 10.5, 28.0], "elements": "Si O O Si O O Si O O O O O O O O O O O Si Si O Si O O O O Si Si O O Si O O Si Si O Si O Si Si O O O O Si Si O O O O O O O Si Si O O O Si Si Si O O Si O O O Si O O O Si O Hf Hf O Hf O O O Hf O O Hf O O O O O O Hf Hf Hf O O O O Hf O Hf Hf O O Hf Hf O O Hf O Hf Hf O Hf O Hf O Hf O O O O O Hf O O Hf O O O Hf O O O O O O O O O O O Hf O Hf O O O B Pa O O O O B Pa O", "tags": "110110010111001001101111011001000100010100000111100100100011011010001010111222122112212221121211222211121221122221121111221122121121211221221112111111111111", "positions_angstrom": [[4.096, 10.013, 11.494], [3.193, 6.503, 9.934], [6.627, 9.704, 5.444], [7.046, 10.238, 11.401], [5.67, 5.308, 16.846], [6.718, 4.893, 7.638], [4.509, 2.993, 8.351], [5.885, 2.928, 9.216], [7.6, 8.615, 7.736], [6.529, 9.388, 16.616], [6.616, 1.822, 15.032], [6.849, 9.784, 9.872], [5.556, 5.339, 5.3], [1.045, 4.351, 5.961], [4.022, 9.763, 9.899], [8.348, 3.036, 8.301], [1.243, 9.675, 5.575], [7.526, 4.801, 10.15], [5.981, 5.88, 13.336], [0.204, 8.68, 6.351], [1.899, 6.319, 12.285], [7.328, 8.395, 13.676], [5.549, 0.186, 11.837], [1.068, 4.834, 10.306], [4.457, 6.346, 7.42], [8.108, 0.95, 11.529], [1.748, 6.269, 10.685], [7.862, 9.688, 6.52], [9.864, 2.401, 6.264], [9.802, 2.902, 10.764], [4.021, 10.445, 8.46], [7.293, 3.114, 5.853], [2.915, 6.08, 5.327], [0.715, 3.308, 9.935], [3.371, 5.82, 8.483], [4.822, 3.277, 6.771], [7.117, 3.914, 8.881], [0.919, 10.127, 10.251], [1.555, 5.878, 6.217], [8.194, 2.085, 14.928], [3.652, 4.265, 8.9], [3.831, 10.454, 5.34], [1.917, 5.953, 7.798], [3.85, 1.557, 8.55], [6.113, 4.17, 6.299], [1.443, 0.792, 11.255], [7.082, 7.096, 9.823], [8.909, 2.491, 13.449], [7.587, 8.866, 12.146], [1.891, 1.73, 6.193], [5.171, 9.845, 7.479], [1.73, 2.19, 10.508], [8.015, 0.734, 7.009], [0.844, 2.901, 6.697], [9.354, 1.881, 11.966], [9.223, 9.119, 5.843], [2.683, 10.059, 7.625], [0.941, 3.118, 8.311], [0.225, 8.828, 9.563], [7.675, 8.505, 9.326], [2.395, 0.167, 6.138], [5.083, 4.058, 19.017], [3.084, 6.439, 16.116], [8.362, 2.306, 6.83], [0.828, 7.482, 10.178], [4.749, 7.971, 5.421], [0.517, 7.113, 5.959], [4.431, 6.442, 5.806], [9.158, 8.748, 9.905], [0.293, 8.938, 7.958], [1.472, 3.746, 13.339], [5.069, 9.499, 5.88], [7.617, 3.58, 18.561], [9.324, 2.299, 18.192], [2.377, 8.49, 16.453], [3.72, 9.18, 20.88], [4.838, 7.431, 21.169], [6.202, 0.428, 22.641], [7.226, 5.166, 14.092], [3.719, 5.685, 20.881], [4.835, 0.43, 21.166], [4.385, 2.291, 17.195], [6.034, 7.457, 13.81], [7.501, 9.174, 22.27], [3.72, 2.182, 20.879], [3.842, 10.024, 16.497], [8.97, 5.677, 20.881], [6.247, 2.174, 20.683], [8.645, 0.424, 22.692], [0.168, 5.237, 15.193], [0.807, 5.697, 18.656], [2.252, 9.178, 22.274], [3.914, 4.478, 17.146], [3.396, 3.932, 22.693], [1.713, 7.509, 18.046], [7.609, 1.141, 17.944], [8.645, 3.923, 22.69], [4.835, 3.933, 21.167], [8.65, 7.426, 22.698], [7.498, 2.174, 22.267], [8.725, 9.397, 15.962], [5.313, 0.332, 19.046], [2.854, 0.462, 11.952], [2.25, 2.181, 22.269], [6.037, 2.218, 18.576], [0.954, 3.931, 22.643], [8.972, 9.174, 20.88], [0.187, 9.11, 18.507], [3.748, 8.593, 12.226], [10.089, 7.426, 21.172], [10.085, 3.926, 21.167], [1.001, 9.169, 20.69], [7.5, 5.675, 22.27], [10.047, 0.55, 19.044], [6.706, 9.319, 18.609], [3.402, 7.433, 22.7], [2.636, 1.162, 17.042], [6.014, 7.472, 18.811], [4.422, 9.847, 14.029], [2.464, 4.756, 18.389], [6.248, 9.172, 20.686], [6.208, 7.426, 22.643], [5.538, 0.105, 15.402], [8.333, 5.984, 17.235], [6.204, 3.929, 22.641], [2.25, 5.681, 22.273], [2.678, 3.87, 15.633], [0.997, 2.174, 20.685], [1.879, 10.088, 17.922], [8.683, 5.475, 15.426], [6.248, 5.676, 20.685], [8.646, 9.089, 17.936], [0.998, 5.675, 20.687], [0.669, 2.258, 17.058], [9.119, 0.837, 15.497], [3.396, 0.432, 22.691], [8.969, 2.173, 20.877], [10.05, 7.29, 19.165], [0.958, 7.425, 22.648], [0.954, 0.43, 22.642], [10.177, 4.015, 18.992], [6.741, 5.52, 18.451], [2.103, 1.169, 15.174], [10.086, 0.425, 21.168], [0.218, 8.908, 16.337], [8.771, 3.338, 15.856], [2.676, 8.228, 14.366], [6.957, 5.975, 10.588], [2.436, 5.679, 14.208], [6.252, 5.954, 11.738], [4.494, 5.34, 13.637], [8.521, 7.721, 14.637], [0.223, 1.039, 12.341], [3.6, 8.856, 13.578], [0.791, 2.823, 14.955], [7.229, 9.849, 14.381]]}, "structure_after_r2SCAN": {"cell_angstrom": [10.5, 10.5, 28.0], "elements": "Si O O Si O O Si O O O O O O O O O O O Si Si O Si O O O O Si Si O O Si O O Si Si O Si O Si Si O O O O Si Si O O O O O O O Si Si O O O Si Si Si O O Si O O O Si O O O Si O Hf Hf O Hf O O O Hf O O Hf O O O O O O Hf Hf Hf O O O O Hf O Hf Hf O O Hf Hf O O Hf O Hf Hf O Hf O Hf O Hf O O O O O Hf O O Hf O O O Hf O O O O O O O O O O O Hf O Hf O O O B Pa O O O O B Pa O", "tags": "110110010111001001101111011001000100010100000111100100100011011010001010111222122112212221121211222211121221122221121111221122121121211221221112111111111111", "positions_angstrom": [[4.187, 10.119, 11.471], [3.269, 6.547, 9.917], [6.627, 9.704, 5.444], [7.139, 10.443, 11.368], [5.868, 6.048, 16.963], [6.718, 4.893, 7.638], [4.509, 2.993, 8.351], [5.888, 2.926, 9.207], [7.6, 8.615, 7.736], [6.845, 10.003, 16.73], [6.839, 2.236, 15.085], [6.969, 9.912, 9.856], [5.556, 5.339, 5.3], [1.045, 4.351, 5.961], [4.075, 9.765, 9.9], [8.348, 3.036, 8.301], [1.243, 9.675, 5.575], [7.467, 4.839, 10.148], [6.185, 6.179, 13.464], [0.204, 8.68, 6.351], [2.043, 6.534, 12.3], [7.572, 8.717, 13.721], [5.616, 0.359, 11.765], [1.167, 4.93, 10.322], [4.457, 6.346, 7.42], [8.146, 1.2, 11.536], [1.844, 6.373, 10.712], [7.862, 9.688, 6.52], [9.864, 2.401, 6.264], [9.886, 3.057, 10.757], [4.021, 10.445, 8.46], [7.293, 3.114, 5.853], [2.915, 6.08, 5.327], [0.798, 3.406, 9.929], [3.371, 5.82, 8.483], [4.822, 3.277, 6.771], [7.117, 3.914, 8.881], [0.932, 10.233, 10.2], [1.555, 5.878, 6.217], [8.415, 2.502, 14.964], [3.652, 4.265, 8.9], [3.831, 10.454, 5.34], [1.917, 5.953, 7.798], [3.85, 1.557, 8.55], [6.113, 4.17, 6.299], [1.477, 0.876, 11.221], [7.109, 7.176, 9.877], [9.074, 2.773, 13.438], [7.749, 9.14, 12.173], [1.891, 1.73, 6.193], [5.171, 9.845, 7.479], [1.806, 2.287, 10.516], [8.015, 0.734, 7.009], [0.844, 2.901, 6.697], [9.441, 2.066, 11.983], [9.223, 9.119, 5.843], [2.683, 10.059, 7.625], [0.941, 3.118, 8.311], [0.262, 8.891, 9.563], [7.714, 8.565, 9.337], [2.395, 0.167, 6.138], [5.396, 4.774, 19.128], [3.269, 6.968, 16.194], [8.362, 2.306, 6.83], [0.929, 7.582, 10.189], [4.749, 7.971, 5.421], [0.517, 7.113, 5.959], [4.431, 6.442, 5.806], [9.205, 8.762, 9.914], [0.293, 8.938, 7.958], [1.717, 4.15, 13.482], [5.069, 9.499, 5.88], [7.9, 4.253, 18.615], [9.61, 2.954, 18.376], [2.622, 9.08, 16.522], [4.04, 9.902, 21.001], [5.157, 8.154, 21.29], [6.522, 1.151, 22.762], [7.42, 5.48, 14.244], [4.038, 6.408, 21.002], [5.155, 1.153, 21.287], [4.616, 3.006, 17.355], [6.291, 7.771, 13.874], [7.82, 9.896, 22.391], [4.04, 2.905, 21.0], [4.136, 10.62, 16.561], [9.29, 6.4, 21.002], [6.566, 2.897, 20.804], [8.965, 1.147, 22.813], [0.421, 5.71, 15.22], [1.103, 6.379, 18.788], [2.572, 9.901, 22.395], [4.13, 5.141, 17.254], [3.716, 4.655, 22.814], [2.024, 8.168, 18.151], [7.902, 1.765, 18.18], [8.964, 4.645, 22.812], [5.154, 4.656, 21.288], [8.969, 8.149, 22.819], [7.817, 2.896, 22.388], [9.007, 9.832, 16.01], [5.572, 1.035, 19.157], [2.888, 0.501, 11.9], [2.569, 2.903, 22.39], [6.305, 2.915, 18.695], [1.273, 4.654, 22.764], [9.291, 9.896, 21.001], [0.473, 9.798, 18.608], [3.971, 8.757, 12.338], [10.409, 8.148, 21.293], [10.405, 4.648, 21.288], [1.32, 9.892, 20.81], [7.82, 6.398, 22.391], [10.363, 1.223, 19.181], [7.055, 10.087, 18.728], [3.721, 8.156, 22.821], [2.955, 1.782, 17.118], [6.435, 8.197, 18.907], [4.649, 10.117, 14.098], [2.777, 5.451, 18.581], [6.568, 9.895, 20.806], [6.528, 8.149, 22.764], [5.798, 0.501, 15.393], [8.615, 6.561, 17.255], [6.523, 4.652, 22.762], [2.569, 6.404, 22.394], [2.824, 4.432, 15.782], [1.316, 2.897, 20.806], [2.146, 10.717, 17.947], [8.924, 5.969, 15.47], [6.567, 6.399, 20.806], [8.979, 9.768, 17.995], [1.317, 6.397, 20.808], [0.933, 2.832, 17.167], [9.336, 1.264, 15.549], [3.715, 1.155, 22.812], [9.289, 2.896, 20.998], [10.365, 7.984, 19.278], [1.278, 8.148, 22.769], [1.274, 1.153, 22.763], [10.48, 4.7, 19.105], [7.001, 6.219, 18.527], [2.368, 1.74, 15.273], [10.405, 1.148, 21.288], [0.503, 9.444, 16.382], [9.024, 3.782, 15.841], [2.786, 8.641, 14.424], [7.01, 6.046, 10.64], [2.609, 6.141, 14.295], [6.451, 6.069, 11.87], [4.668, 5.746, 13.823], [8.789, 8.073, 14.67], [0.267, 1.146, 12.308], [3.798, 9.161, 13.657], [0.98, 3.308, 15.074], [7.47, 10.171, 14.417]]}, "run_times": ["melt and quench of 2 cells with the learned potential PET-MAD, 64 runs (156 atoms): 2,902 to 4,770 s each on 4 vCPUs (AMD EPYC).", "r²SCAN relaxation, 127 runs (156 atoms): 248 to 3,036 s each on 16 vCPUs (AMD EPYC, Intel Xeon).", "HSE06 single point, 4 runs (156 atoms): 382 to 562 s each on 16 vCPUs (AMD EPYC)."]}